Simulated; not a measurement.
{"formula": "AlTeI", "space_group": "C2/m", "property": "electric field gradients and quadrupole couplings", "method": {"name": "r²SCAN+rVV10", "program": "our DFT code", "known_error": "In our tests on 74 crystals, 83 quadrupole couplings of various elements lay typically 10% from the measured ones, and within 25% four times in five, though small ones can be far off."}, "notes": ["The gradients are for atoms at rest. Vzz is the tensor's principal value of largest size. A coupling is the size of eQVzz/h, for the isotope's tabulated quadrupole moment Q (Stone, IAEA, INDC(NDS)-0833, 2021).", "Spin–orbit coupling is left out, which can move the gradients at and beside Te and I. In our tests it moved some heavy elements' by next to nothing, and Bi's in Bi₂Se₃ by over half.", "The remaining notes are on the crystal's structure and ground state.", "The gap in r²SCAN+rVV10 is typically 20 to 30% too narrow, by our tests.", "With spin–orbit coupling a gap in r²SCAN+rVV10 is usually too narrow, so it needn't be nearer the real one than the gap without."], "caution": "Some of these results are doubtful; see the notes after them.", "values": {"sites": {"Al": {"Vzz_1e21_V_per_m2": -1.07, "asymmetry": 0.06, "isotope": "27Al", "quadrupole_coupling_size_MHz": 3.78, "highest_NQR_line_MHz": 1.13}, "Te": {"Vzz_1e21_V_per_m2": -9.56, "asymmetry": 0.91}, "I": {"Vzz_1e21_V_per_m2": 51.5, "asymmetry": 0.12, "Vzz_axis": "towards a neighbouring Al", "isotope": "127I", "quadrupole_coupling_size_MHz": 857, "highest_NQR_line_MHz": 256}}}, "structure": {"cell": {"a": 15.745, "b": 4.131, "c": 7.413, "beta": 116.35}, "sites": [["Al", "4i", 0.1798, 0, 0.0552], ["Te", "4i", 0.3686, 0, 0.1987], ["I", "4i", 0.1162, 0, 0.3092]], "relaxed_in": "r²SCAN+rVV10", "starting_structure": "a calculated one from the Open Quantum Materials Database"}, "ground_state": {"method": "r²SCAN+rVV10", "program": "our DFT code", "energy_above_hull_meV_per_atom": 0, "magnetic_order": "none"}, "repeats": [{"of": "a calculation of field gradients", "report": ["Electric field gradients at I, by VASP in r²SCAN+rVV10, for the crystal at rest. Vzz is the tensor's principal value of largest size, in 10²¹ V/m², and η its asymmetry. C_Q is the size of eQVzz/h, for ¹²⁷I, which has spin 5/2 and Q = −688 mb. Every atom is held where it was in our DFT code's calculation of the field gradients.", "I: Vzz = +49.4 towards a neighbouring Al and η = 0.12, so ¹²⁷I has C_Q = 822 MHz and its highest NQR line at 246 MHz.", "Vzz at other sites: Al −1.17, Te −9.27 (with η = 0.82, so of unsure sign).", "Spin–orbit coupling is left out, which can move the gradients at and beside Te and I.", "In our tests in r²SCAN, gradients of over 10²¹ V/m² differed between the two codes by 2.5% in the median, and by 14% or more at one site in ten.", "The number of sites follows from the structure, which the repeat holds, so it isn't checked."]}], "notes_on_the_results": {"notes": ["By Löwdin's projections, I's p orbital along the axis of Vzz holds 1.51 electrons, and the two across it 1.89 each on average. These counts move charge from anions to cations, so they compare only between sites with like neighbours, and to about 0.03 electron. In our tests such counts followed large changes of a gradient, but not always those of about 10%.", "Where the asymmetry is near 1, Vzz's sign and axis say little.", "The remaining notes are on the crystal's structure and ground state.", "The crystal's relaxation moved far from the starting structure."]}, "run_times": {"this_property": ["Our DFT code, r²SCAN+rVV10 single point with electric field gradients (6 atoms, 200 k-points): 10 s on 4 vCPUs (AMD EPYC).", "Our DFT code, r²SCAN+rVV10 single point (6 atoms, 200 k-points): 12 s on 4 vCPUs (AMD EPYC).", "Together these used 88 vCPU-seconds."]}}